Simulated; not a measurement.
{"material": "Fe(110) on TaN(11−20) (ε-TaN structure)", "family": "metal films on conducting carbides and nitrides", "design": {"metal": "Fe(110)", "substrate": "epsilon-TaN(11-20)"}, "interface": "Fe(110) on TaN(11−20) (ε-TaN structure)", "metal_structure": "bcc", "model": "A clean film on a clean face, at 0 K. It is strained to a common cell with at least six of its atoms to a layer, and never to a smaller one or a multiple of that, even where the two lattices match, so it usually meets the face at many different sites. The work of adhesion is the work to part them, or twice the metal's surface energy if that is less. The contact angle follows from it by the Young–Dupré equation.", "method": "r²SCAN+rVV10 with PAW at 450 eV, in the DFT code. The learned potential PET-MAD searched for the face's reconstruction and the film's placing, and DFT relaxed the lowest that it found, with the ceramic's lower half held and the film's outer layers rigid. There is no dipole correction. Each material's crystal and surface energy, and an insulator's band edges, were calculated once beforehand, and aren't among this design's timed runs.", "check_against_measurements": {"summary": "The work of adhesion was compared with published wetting, mostly read at second hand (Samsonov 1980, Xiao 1996, Nicholas 1998, Frage 2002, and others). Nearly all is of liquid drops, whose works were divided by 0.78, the median ratio of the liquids' measured tensions to the calculated surface energies. Only six pairs on these crystals were scored, too few for a verdict. Changes between Ag, Cu, Co and Ni on TiN were 0.89 J/m² off, against 1.68 for predicting none. The one change of substrate was 2.7 J/m² off, against a single doubtful angle for Co on ZrN, so the least change is supported only for a change of metal. On TiN and TiC, Ag, Cu, Co and Sn came out 0.5 to 1.2 J/m² too high. Pairs that reacted in the laboratory or were disputed were left out, though some are allowed here, such as Co on TiC. The angle was not scored, and the height is unchecked. Those six are all on the rock salt structure. Two that were found later, Cu on Mo₂C and Ag on Ti₂SnC, were missed by 0.1 and 0.2 J/m². The second was calculated to wet fully, so its value is just twice silver's surface energy. The other structures are unchecked, as are films of Sb, Bi and compounds.", "properties": {"work of adhesion": {"bar": "missed, with an error in a change of 1.30 J/m² where at most 0.45 was allowed, on 4 independent changes where 8 were needed", "least_change_taken_as_resolved": "1.5 J/m²"}}}, "warnings": ["PET-MAD has no spin and distorts iron films, so this placing is little better than random. A defect left in the film can lower the work by about 0.25 J/m².", "The pair was screened for reactions by a potential with no spin, which can miss this metal's."], "work_of_adhesion_J_per_m2": 3.21, "work_to_part_J_per_m2": 3.21, "work_to_part_before_sides_relax_J_per_m2": 3.55, "work_to_part_by_PET_MAD_J_per_m2": 3.59, "given_back_as_sides_relax_J_per_m2": {"film": 0.12, "ceramic": 0.21}, "contact_angle_degrees": 83, "metal_surface_energy_J_per_m2": 2.84, "ceramic_surface_energy_mean_of_both_faces_J_per_m2": 2.79, "first_layer_above_highest_ceramic_atom_angstrom": 1.7, "first_layer_to_nearest_ceramic_atom": {"Fe–Ta": {"least_angstrom": 2.68, "mean_angstrom": 2.83, "film_atoms": 13, "film_atoms_near_the_least": 11, "near_means_within_angstrom": 0.35}, "Fe–N": {"least_angstrom": 1.9, "mean_angstrom": 2.12, "film_atoms": 13, "film_atoms_near_the_least": 11, "near_means_within_angstrom": 0.35}}, "in_the_top_angstrom_of_a_cell_of_the_bare_face": "3 N and 3 Ta", "area_angstrom2": 78.3, "film_principal_strains": [0.0509, -0.0053], "angle_as_laid_between_film_shortest_in_plane_bond_and_face_shortest_repeat_degrees": 15.7, "k_mesh": [3, 3, 1], "crystals": ["TaN is indexed in P-62m, with a = 5.189 Å, c = 2.904 Å, as DFT relaxed it. It started from the Crystallography Open Database's entry 2106407, which PET-MAD relaxed first."], "structure_relaxed_by_PET_MAD": {"cell_angstrom": [[0.0, -8.713, 0.0], [8.988, -2.904, 0.0], [0.0, 0.0, 27.406]], "elements": ["Ta", "Ta", "Ta", "Ta", "Ta", "Ta", "Ta", "Ta", "Ta", "N", "N", "N", "N", "N", "N", "N", "N", "N", "Ta", "Ta", "Ta", "Ta", "Ta", "Ta", "Ta", "Ta", "Ta", "N", "N", "N", "N", "N", "N", "N", "N", "N", "Ta", "Ta", "Ta", "Ta", "Ta", "Ta", "Ta", "Ta", "Ta", "N", "N", "N", "N", "N", "N", "N", "N", "N", "Ta", "Ta", "Ta", "Ta", "Ta", "Ta", "Ta", "Ta", "Ta", "N", "N", "N", "N", "N", "N", "N", "N", "N", "Fe", "Fe", "Fe", "Fe", "Fe", "Fe", "Fe", "Fe", "Fe", "Fe", "Fe", "Fe", "Fe", "Fe", "Fe", "Fe", "Fe", "Fe", "Fe", "Fe", "Fe", "Fe", "Fe", "Fe", "Fe", "Fe", "Fe", "Fe", "Fe", "Fe", "Fe", "Fe", "Fe", "Fe", "Fe", "Fe", "Fe", "Fe", "Fe", "Fe", "Fe", "Fe", "Fe", "Fe", "Fe", "Fe", "Fe", "Fe", "Fe", "Fe", "Fe", "Fe"], "positions_angstrom": [[6.163, -7.261, 6.363], [6.163, -4.356, 6.363], [6.163, -10.165, 6.363], [8.986, -8.712, 6.491], [8.986, -5.808, 6.491], [8.986, -2.904, 6.491], [2.821, -7.261, 6.363], [2.821, -4.357, 6.363], [2.821, -1.453, 6.363], [4.492, -8.713, 6.464], [4.492, -5.809, 6.464], [4.492, -2.904, 6.464], [1.724, -8.713, 5.5], [1.724, -5.809, 5.5], [1.724, -2.905, 5.5], [7.26, -8.713, 5.5], [7.26, -5.808, 5.5], [7.26, -2.904, 5.5], [1.539, -7.261, 8.846], [1.539, -4.357, 8.846], [1.539, -1.452, 8.846], [4.494, -8.713, 8.682], [4.494, -5.809, 8.682], [4.494, -2.904, 8.682], [7.448, -7.261, 8.845], [7.448, -4.357, 8.845], [7.448, -10.165, 8.845], [8.987, -8.713, 9.249], [8.987, -5.809, 9.249], [8.987, -2.905, 9.249], [6.259, -8.713, 9.819], [6.259, -5.808, 9.819], [6.259, -2.904, 9.819], [2.729, -8.713, 9.819], [2.729, -5.808, 9.819], [2.729, -2.904, 9.819], [5.99, -7.26, 11.403], [5.996, -4.358, 11.402], [5.992, -10.162, 11.395], [0.012, -5.814, 11.333], [0.002, -2.902, 11.332], [0.009, -0.002, 11.34], [2.983, -7.258, 11.416], [2.989, -4.358, 11.398], [2.992, -1.446, 11.395], [4.49, -8.717, 12.236], [4.496, -5.819, 12.254], [4.499, -2.896, 12.216], [1.724, -8.698, 12.393], [1.731, -5.814, 12.385], [1.727, -2.904, 12.345], [7.261, -8.704, 12.334], [7.262, -5.819, 12.368], [7.265, -2.91, 12.356], [1.52, -7.265, 14.006], [1.528, -4.364, 13.949], [1.571, -1.457, 13.929], [4.476, -7.273, 13.994], [4.486, -4.343, 13.95], [4.483, -1.45, 14.007], [7.504, -7.275, 13.921], [7.48, -4.371, 13.926], [7.466, -10.165, 13.904], [8.958, -8.752, 14.485], [9.028, -5.804, 14.601], [8.948, -2.947, 14.673], [5.988, -8.688, 14.695], [5.987, -5.839, 14.821], [5.979, -2.921, 14.678], [3.047, -8.703, 14.731], [3.05, -5.78, 14.765], [3.01, -2.908, 14.604], [5.182, -11.989, 16.385], [5.867, -9.668, 16.337], [6.177, -7.333, 16.204], [6.899, -13.77, 16.482], [7.531, -11.396, 16.251], [8.52, -8.932, 16.327], [9.012, -6.572, 16.37], [9.297, -12.937, 16.186], [10.462, -10.663, 16.742], [11.075, -8.208, 16.507], [11.75, -14.452, 16.468], [3.485, -8.911, 16.597], [4.475, -5.655, 16.231], [3.732, -4.407, 18.059], [4.296, -10.623, 18.048], [5.245, -8.453, 18.121], [5.691, -6.083, 18.208], [6.49, -12.338, 18.214], [7.246, -9.973, 18.138], [7.73, -7.568, 18.104], [8.522, -13.878, 18.163], [8.974, -11.538, 18.078], [9.792, -9.034, 18.202], [10.444, -15.352, 18.153], [10.963, -12.9, 17.999], [12.202, -9.827, 17.956], [4.86, -12.56, 19.887], [5.552, -10.102, 19.887], [6.243, -7.645, 19.887], [6.935, -13.9, 19.887], [7.626, -11.443, 19.887], [8.317, -8.985, 19.887], [9.009, -6.528, 19.887], [9.7, -12.783, 19.887], [10.391, -10.326, 19.887], [11.083, -7.868, 19.887], [11.774, -14.124, 19.887], [3.478, -8.762, 19.887], [4.169, -6.304, 19.887], [3.478, -4.406, 21.906], [4.169, -10.661, 21.906], [4.86, -8.203, 21.906], [5.552, -5.746, 21.906], [6.243, -12.001, 21.906], [6.935, -9.544, 21.906], [7.626, -7.086, 21.906], [8.317, -13.342, 21.906], [9.009, -10.884, 21.906], [9.7, -8.427, 21.906], [10.391, -14.682, 21.906], [11.083, -12.225, 21.906], [11.774, -9.767, 21.906]]}, "structure_relaxed_by_DFT": {"cell_angstrom": [[0.0, -8.713, 0.0], [8.988, -2.904, 0.0], [0.0, 0.0, 27.406]], "elements": ["Ta", "Ta", "Ta", "Ta", "Ta", "Ta", "Ta", "Ta", "Ta", "N", "N", "N", "N", "N", "N", "N", "N", "N", "Ta", "Ta", "Ta", "Ta", "Ta", "Ta", "Ta", "Ta", "Ta", "N", "N", "N", "N", "N", "N", "N", "N", "N", "Ta", "Ta", "Ta", "Ta", "Ta", "Ta", "Ta", "Ta", "Ta", "N", "N", "N", "N", "N", "N", "N", "N", "N", "Ta", "Ta", "Ta", "Ta", "Ta", "Ta", "Ta", "Ta", "Ta", "N", "N", "N", "N", "N", "N", "N", "N", "N", "Fe", "Fe", "Fe", "Fe", "Fe", "Fe", "Fe", "Fe", "Fe", "Fe", "Fe", "Fe", "Fe", "Fe", "Fe", "Fe", "Fe", "Fe", "Fe", "Fe", "Fe", "Fe", "Fe", "Fe", "Fe", "Fe", "Fe", "Fe", "Fe", "Fe", "Fe", "Fe", "Fe", "Fe", "Fe", "Fe", "Fe", "Fe", "Fe", "Fe", "Fe", "Fe", "Fe", "Fe", "Fe", "Fe", "Fe", "Fe", "Fe", "Fe", "Fe", "Fe"], "positions_angstrom": [[6.163, -7.261, 6.363], [6.163, -4.356, 6.363], [6.163, -10.165, 6.363], [8.986, -8.712, 6.491], [8.986, -5.808, 6.491], [8.986, -2.904, 6.491], [2.821, -7.261, 6.363], [2.821, -4.357, 6.363], [2.821, -1.453, 6.363], [4.492, -8.713, 6.464], [4.492, -5.809, 6.464], [4.492, -2.904, 6.464], [1.724, -8.713, 5.5], [1.724, -5.809, 5.5], [1.724, -2.905, 5.5], [7.26, -8.713, 5.5], [7.26, -5.808, 5.5], [7.26, -2.904, 5.5], [1.539, -7.261, 8.846], [1.539, -4.357, 8.846], [1.539, -1.452, 8.846], [4.494, -8.713, 8.682], [4.494, -5.809, 8.682], [4.494, -2.904, 8.682], [7.448, -7.261, 8.845], [7.448, -4.357, 8.845], [7.448, -10.165, 8.845], [8.987, -8.713, 9.249], [8.987, -5.809, 9.249], [8.987, -2.905, 9.249], [6.259, -8.713, 9.819], [6.259, -5.808, 9.819], [6.259, -2.904, 9.819], [2.729, -8.713, 9.819], [2.729, -5.808, 9.819], [2.729, -2.904, 9.819], [5.992, -7.262, 11.401], [5.995, -4.357, 11.409], [5.994, -10.166, 11.401], [-0.0, -5.81, 11.325], [-0.007, -2.903, 11.325], [-0.007, -0.001, 11.329], [2.996, -7.258, 11.398], [3.002, -4.354, 11.395], [2.997, -1.448, 11.388], [4.496, -8.72, 12.205], [4.497, -5.814, 12.227], [4.5, -2.905, 12.211], [1.729, -8.704, 12.344], [1.739, -5.794, 12.349], [1.734, -2.896, 12.329], [7.251, -8.71, 12.346], [7.249, -5.81, 12.364], [7.25, -2.908, 12.377], [1.529, -7.248, 13.92], [1.524, -4.34, 13.915], [1.545, -1.446, 13.912], [4.492, -7.27, 13.957], [4.485, -4.355, 13.963], [4.48, -1.446, 13.95], [7.466, -7.266, 13.932], [7.479, -4.362, 13.946], [7.455, -10.161, 13.926], [8.957, -8.73, 14.55], [9.007, -5.814, 14.585], [9.018, -2.911, 14.682], [5.981, -8.719, 14.678], [6.004, -5.809, 14.724], [5.957, -2.896, 14.758], [3.014, -8.693, 14.608], [3.009, -5.793, 14.704], [3.003, -2.892, 14.574], [5.028, -12.448, 16.525], [5.659, -10.053, 16.409], [6.222, -7.69, 16.433], [6.888, -14.038, 16.486], [7.61, -11.551, 16.428], [8.349, -9.059, 16.417], [8.981, -6.693, 16.425], [9.533, -13.049, 16.444], [10.208, -10.67, 16.529], [11.0, -8.256, 16.472], [11.705, -14.344, 16.442], [3.498, -8.751, 16.463], [4.248, -6.15, 16.449], [3.481, -4.483, 18.404], [4.183, -10.717, 18.41], [4.878, -8.262, 18.43], [5.564, -5.811, 18.464], [6.268, -12.068, 18.478], [6.938, -9.623, 18.43], [7.618, -7.198, 18.447], [8.298, -13.476, 18.454], [8.957, -11.025, 18.479], [9.664, -8.576, 18.455], [10.363, -14.843, 18.431], [11.051, -12.379, 18.409], [11.774, -9.882, 18.401], [4.858, -12.669, 20.417], [5.55, -10.212, 20.417], [6.241, -7.754, 20.417], [6.932, -14.01, 20.417], [7.624, -11.552, 20.417], [8.315, -9.095, 20.417], [9.006, -6.637, 20.417], [9.698, -12.893, 20.417], [10.389, -10.435, 20.417], [11.08, -7.978, 20.417], [11.772, -14.233, 20.417], [3.476, -8.871, 20.417], [4.167, -6.414, 20.417], [3.476, -4.515, 22.436], [4.167, -10.77, 22.436], [4.858, -8.313, 22.436], [5.55, -5.855, 22.436], [6.241, -12.111, 22.436], [6.932, -9.653, 22.436], [7.624, -7.196, 22.436], [8.315, -13.451, 22.436], [9.006, -10.994, 22.436], [9.698, -8.536, 22.436], [10.389, -14.792, 22.436], [11.08, -12.334, 22.436], [11.772, -9.877, 22.436]]}, "run_times": ["search of a film's placings with PET-MAD (124 atoms): 163 s on 16 vCPUs (AMD EPYC).", "r²SCAN+rVV10 relaxation of a slab (124 atoms): 1,368 s on 60 vCPUs (AMD EPYC).", "r²SCAN+rVV10 relaxation of a slab, 4 runs (52 to 72 atoms): 94 to 598 s each on 16 vCPUs (AMD EPYC, Intel Xeon)."]}